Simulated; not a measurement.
{"material": "amorphous In₃₆Al₂₇Si₂₃Sn₁₄ oxide", "family": "amorphous oxide semiconductors", "design": {"base": "In", "second": "Al", "second_percent": 27, "third": "Sn", "third_percent": 14, "fourth": "Si", "fourth_percent": 23}, "nominal_atomic_percent": {"Al": 10.06, "In": 13.41, "O": 62.76, "Si": 8.57, "Sn": 5.21}, "method": "One cell of this glass, which learned potentials quenched from the melt and DFT then relaxed. One cell's values scatter about the glass's. Springs kept the hot anions from pairing. So fast a quench leaves more disorder than a real glass has, and the composition may really crystallise or unmix. VASP then calculated the cells in r²SCAN+rVV10 at one k-point, without spin. A cell counts as relaxed if no force is over 0.15 eV/Å. A learned potential proposes how the ions follow a strain or a field, and directions in which it slides are pinned. That can leave one cell's modulus a fifth too high. The moduli are Voigt's averages, an upper bound. Neighbours are counted within 1.32 times the cation's usual distance to its three nearest anions, and their means are over the cations. The mean bond length averages each kind of bond's median. The formation energy is from the elements' crystals and molecules, whose runs had their own cutoff and k-meshes, with no correction. The electrons' responses are plain r²SCAN's. The spectrum is of independent electrons on a finer mesh, with the empty bands raised by HSE06's shift. Tauc's line is fitted where α is 30,000 to 200,000 per cm, and no gap is given where it ends well below the cells' lowest transitions. The index is at 633 nm, from ε∞ in a finite field, with that spectrum's dispersion.", "check_against_measurements": {"summary": "Against measurements on dense films and bulk glasses of oxides and oxynitrides, this method's mean error, and its root-mean-square error in a change, were: density 1% low and 5% (45 cases); Young's modulus 18% low and 21% (29 cases); index 1% high and 3% (34 cases); dielectric constant κ 3% low and 37% (76 cases); Tauc gap 13% low and 23% (31 cases, and 1 with no value). Over amorphous materials of all sorts, they were 1% high and 2% for 50 bond lengths, and 1% high and 13% for 53 coordination numbers. No formation energy or thermal conductivity was compared.", "properties": {"density": {"bar": "met", "least_change_taken_as_resolved": "12%"}, "Young's modulus": {"bar": "missed, with an error in a change of 21% (23% among films), against a bar of 11% and 64% for predicting no change", "least_change_taken_as_resolved": "26%"}, "refractive index": {"bar": "missed, with an error in a change of 4.1% among films, against a bar of 3.5% and 19% for predicting no change", "least_change_taken_as_resolved": "7%"}, "dielectric constant κ": {"bar": "missed, with an error in a change of 37% (45% among films), against a bar of 15% and 90% for predicting no change", "least_change_taken_as_resolved": "57%"}, "mean bond length": {"bar": "missed, with an error in a change of 2.7% among films, against a bar of 2% and 22% for predicting no change", "least_change_taken_as_resolved": "4%"}, "mean coordination number": {"bar": "missed, with an error in a change of 13% (15% among films), against a bar of 10% and 69% for predicting no change", "least_change_taken_as_resolved": "17%"}}}, "atoms_in_the_cell": {"Al": 9, "In": 13, "O": 63, "Si": 9, "Sn": 6}, "density_g_per_cm3": 4.722, "youngs_modulus_gpa": 87.59, "mean_coordination": 4.838, "mean_bond_length_angstrom": 1.941, "formation_energy_ev_per_atom": -2.357, "static_dielectric_constant": 10.082, "refractive_index": 1.806, "tauc_gap_ev": 3.486, "bulk_modulus_gpa": 68.029, "shear_modulus_gpa": 34.071, "electronic_dielectric_constant": 3.168, "hse06_gap_between_levels_at_gamma_ev": 3.076, "failures": [], "structure_from_the_learned_potential": {"cubic_cell_side_angstrom": 10.959, "positions_angstrom": {"Al": [[3.594, 2.166, 0.355], [1.992, 8.154, 8.625], [1.605, 8.957, 4.509], [5.417, 3.253, 2.723], [7.684, 10.577, 10.11], [3.764, 10.765, 5.661], [8.176, 6.368, 5.971], [7.584, 9.93, 1.795], [5.555, 6.29, 6.857]], "In": [[1.726, 10.153, 1.448], [5.059, 3.062, 8.192], [5.118, 8.078, 9.978], [7.603, 1.236, 3.62], [8.016, 5.823, 9.22], [10.491, 5.896, 2.946], [10.571, 0.791, 9.987], [1.338, 1.137, 4.131], [9.752, 9.156, 3.458], [6.352, 8.618, 4.222], [0.331, 3.856, 8.845], [6.686, 6.607, 1.669], [3.236, 0.195, 9.064]], "O": [[5.577, 7.805, 7.854], [0.461, 2.594, 10.766], [8.886, 10.847, 2.564], [3.815, 5.866, 10.622], [4.377, 0.254, 7.304], [3.425, 1.255, 4.648], [9.345, 10.051, 9.236], [0.905, 8.081, 7.161], [9.274, 7.516, 6.742], [7.219, 3.073, 2.634], [3.392, 9.106, 9.116], [4.958, 8.871, 0.971], [2.985, 5.903, 2.219], [7.26, 5.581, 7.305], [2.413, 4.057, 9.01], [4.796, 5.153, 8.319], [6.175, 9.946, 9.376], [3.958, 3.807, 3.85], [6.616, 6.684, 10.555], [10.204, 10.607, 6.735], [2.987, 3.681, 0.789], [0.884, 1.705, 5.975], [6.997, 2.805, 8.519], [8.22, 9.238, 0.3], [7.371, 3.497, 0.128], [1.252, 0.199, 8.375], [9.536, 2.815, 1.636], [4.154, 3.038, 6.436], [8.416, 5.308, 1.847], [2.211, 10.075, 5.654], [10.888, 10.385, 0.546], [4.197, 1.949, 9.681], [9.429, 7.282, 9.554], [4.739, 1.928, 1.709], [7.556, 10.695, 7.207], [2.839, 7.901, 3.834], [5.28, 4.761, 1.685], [9.425, 5.815, 4.81], [9.164, 4.016, 9.475], [10.5, 1.972, 8.17], [10.742, 5.238, 7.482], [2.479, 8.272, 1.242], [6.652, 6.961, 5.395], [0.825, 10.181, 3.39], [5.166, 9.681, 5.517], [3.1, 0.41, 0.368], [2.63, 6.61, 8.444], [6.732, 0.162, 0.661], [5.04, 7.404, 2.923], [5.764, 2.252, 4.316], [8.374, 9.566, 5.032], [1.234, 5.526, 4.574], [8.498, 1.31, 10.057], [4.16, 6.036, 5.824], [7.693, 8.256, 2.639], [8.711, 1.26, 5.304], [1.044, 1.935, 2.286], [0.437, 4.579, 1.706], [6.313, 10.52, 3.059], [0.636, 8.586, 9.657], [3.622, 9.996, 2.794], [10.39, 7.766, 1.9], [0.137, 7.98, 4.595]], "Si": [[3.702, 8.308, 2.332], [8.662, 10.807, 6.046], [8.019, 2.837, 9.722], [3.733, 5.052, 1.094], [3.338, 5.365, 9.078], [8.201, 3.723, 1.514], [4.316, 2.612, 4.945], [0.211, 3.024, 1.397], [0.307, 0.897, 7.206]], "Sn": [[5.839, 9.757, 7.429], [4.952, 10.87, 1.537], [3.195, 5.846, 4.188], [10.141, 8.64, 8.093], [0.121, 6.449, 6.013], [10.078, 8.536, 0.081]]}}, "structure_relaxed_by_dft": {"cubic_cell_side_angstrom": 10.925, "positions_angstrom": {"Al": [[3.597, 2.179, 0.359], [1.994, 8.146, 8.554], [1.571, 8.919, 4.549], [5.405, 3.264, 2.718], [7.665, 10.535, 10.08], [3.746, 10.747, 5.651], [8.147, 6.295, 5.937], [7.568, 9.908, 1.792], [5.552, 6.263, 6.833]], "In": [[1.704, 10.181, 1.481], [5.056, 3.037, 8.138], [5.081, 8.031, 9.939], [7.579, 1.251, 3.614], [7.982, 5.785, 9.188], [10.466, 5.862, 2.928], [10.539, 0.761, 9.95], [1.304, 1.125, 4.141], [9.713, 9.119, 3.44], [6.331, 8.593, 4.227], [0.33, 3.82, 8.829], [6.67, 6.607, 1.658], [3.236, 0.212, 9.05]], "O": [[5.603, 7.773, 7.83], [0.493, 2.558, 10.723], [8.866, 10.829, 2.566], [3.811, 5.875, 10.575], [4.378, 0.298, 7.281], [3.403, 1.259, 4.62], [9.29, 10.012, 9.174], [0.904, 8.052, 7.1], [9.226, 7.455, 6.719], [7.206, 3.095, 2.643], [3.4, 9.094, 9.038], [4.921, 8.828, 0.967], [2.987, 5.945, 2.197], [7.237, 5.521, 7.274], [2.405, 4.048, 8.984], [4.803, 5.13, 8.293], [6.146, 9.916, 9.357], [3.946, 3.82, 3.826], [6.603, 6.666, 10.515], [10.184, 10.565, 6.706], [2.984, 3.691, 0.8], [0.876, 1.744, 5.97], [6.991, 2.768, 8.473], [8.22, 9.212, 0.307], [7.326, 3.477, 0.124], [1.256, 0.21, 8.353], [9.51, 2.803, 1.609], [4.083, 3.054, 6.417], [8.408, 5.307, 1.818], [2.186, 10.065, 5.67], [10.843, 10.333, 0.546], [4.206, 1.961, 9.657], [9.405, 7.236, 9.522], [4.739, 1.932, 1.711], [7.52, 10.686, 7.171], [2.809, 7.888, 3.847], [5.273, 4.773, 1.68], [9.398, 5.731, 4.79], [9.148, 3.994, 9.473], [10.434, 1.959, 8.145], [10.726, 5.224, 7.49], [2.427, 8.285, 1.246], [6.63, 6.906, 5.359], [0.797, 10.138, 3.419], [5.118, 9.632, 5.516], [3.09, 0.428, 0.369], [2.649, 6.607, 8.394], [6.702, 0.151, 0.659], [5.014, 7.39, 2.936], [5.747, 2.266, 4.328], [8.345, 9.529, 5.024], [1.249, 5.484, 4.555], [8.474, 1.292, 10.056], [4.138, 6.016, 5.823], [7.673, 8.235, 2.635], [8.728, 1.27, 5.273], [1.045, 1.886, 2.273], [0.46, 4.547, 1.701], [6.295, 10.492, 3.065], [0.639, 8.557, 9.594], [3.606, 9.975, 2.807], [10.358, 7.72, 1.893], [0.109, 7.925, 4.579]], "Si": [[3.662, 8.279, 2.332], [8.643, 10.783, 6.023], [7.997, 2.813, 9.693], [3.729, 5.067, 1.085], [3.338, 5.352, 9.031], [8.179, 3.721, 1.498], [4.282, 2.623, 4.928], [0.224, 2.994, 1.38], [0.3, 0.902, 7.184]], "Sn": [[5.813, 9.736, 7.414], [4.932, 10.832, 1.545], [3.198, 5.847, 4.171], [10.102, 8.593, 8.051], [0.115, 6.392, 5.987], [10.067, 8.48, 0.075]]}}, "run_times": ["melt and quench on the learned potential PET-MAD-S 1.6 (with VASP's single points, to correct its pressure), 6 runs (99 to 102 atoms): 2,763 to 4,845 s each on 16 vCPUs (AMD EPYC, Intel Xeon).", "r²SCAN+rVV10 relaxation in VASP, 6 runs (99 to 102 atoms): 516 to 4,507 s each on 16 vCPUs (AMD EPYC, Intel Xeon).", "r²SCAN response to a field in VASP, 4 runs (99 to 102 atoms): 898 to 2,248 s each on 16 vCPUs (AMD EPYC, Intel Xeon).", "r²SCAN+rVV10 force constants in VASP, 4 runs (99 to 102 atoms): 571 to 1,429 s each on 16 vCPUs (AMD EPYC, Intel Xeon).", "r²SCAN+rVV10 elastic constants in VASP, with no result: 983 s on 16 vCPUs (Intel Xeon).", "HSE06 levels in VASP, 4 runs (99 to 102 atoms): 131 to 280 s each on 16 vCPUs (AMD EPYC, Intel Xeon).", "r²SCAN optical spectrum in VASP, 4 runs (99 to 102 atoms): 1,244 to 1,596 s each on 16 vCPUs (AMD EPYC).", "r²SCAN+rVV10 elastic constants in VASP, 5 runs (99 to 102 atoms): 1,428 to 1,815 s each on 16 vCPUs (AMD EPYC)."]}